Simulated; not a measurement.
{"material": "amorphous SiO₂/largely crystalline HfO₂ with an oxide layer of 75% La and 25% Nb", "family": "dipole layers between amorphous silica and largely crystalline hafnia", "design": {"dopant": "Nb", "codopant": "La", "share": 75}, "added_cations_1e14_per_cm2": {"La": 5.44, "Nb": 1.81}, "method": "Learned potentials made this structure. NEP89 quenched the two films, and PET-MAD relaxed them, and then, with every mass set to 25 u, melted the middle of the stack at 5000 K, held it at 3200 K for 4.5 ps, cooled it to 1400 K in 9 ps and then to 100 K, and relaxed it. r²SCAN at 500 eV (PAW, Γ point, dipole correction) then relaxed it for up to 12 steps, towards 0.12 eV/Å. Atoms tagged 0 stayed where the potentials put them, and those tagged 2 moved as one body. The undoped stacks' and crystalline oxides' values were calculated beforehand in the DFT code, with the same PAW files. A threshold shift is the vacuum step of a blank, which is the same stack with a layer of HfO₂, less this stack's.", "check_against_measurements": "This method missed its check: for six elements, differences between mean shifts were 0.32 V off, where 0.25 was allowed and predicting no change gives 0.44. That supports a large change's direction, and not its size. The other quantities are unchecked. No measured shift was compared for Nb.", "limits": "There is no silicon channel, gate metal or fixed charge, and the layer was put at the interface by hand. The potentials have no explicit long-range electrostatics. PET-MAD's energies favour large dipoles more than r²SCAN's do, so it probably exaggerates differences between layers. The slab's free faces can set its gap. The melt's height is fixed by an assumed volume for each oxide, which the added thickness mostly repeats.", "note": "This is one small glass. Its step scatters from glass to glass by 0.6 to 1.2 V, depending on the layer, so only the mean of many is a prediction. A state's shares are as the DFT code divides it among the atoms, and another division would give other shares.", "zero_of_the_shifts": "The blank only adds HfO₂ to HfO₂, which should shift nothing, yet its vacuum step lies 0.26 ± 0.05 V from that of the stack with no layer, for an unknown cause. So the zero of these shifts is unsure by about that much, and those from the blank were mostly more negative than the measured ones.", "threshold_shift_of_all_cells_V": {"mean": -0.548, "standard_error": 0.065, "cells": 128, "mean_from_the_stack_with_no_layer": -0.283}, "r2SCAN": {"vacuum_step_hafnia_less_silica_eV": -0.12, "slab_gap_eV": 3.786, "highest_filled_state_shares": {"O": 0.95, "Si": 0.0, "Hf": 0.05, "La": 0.0, "Nb": 0.0}, "lowest_empty_state_shares": {"O": 0.3, "Si": 0.0, "Hf": 0.07, "La": 0.03, "Nb": 0.6}, "threshold_shift_V": -1.473, "largest_force_left_eV_per_angstrom": 0.098, "dopants": {"La": {"effective_coordination_number": 5.09, "oxygen_bond_angstrom": 2.417, "share_of_its_oxygens_on_Si": 0.3, "share_of_its_oxygens_on_Hf": 0.63}, "Nb": {"effective_coordination_number": 4.29, "oxygen_bond_angstrom": 1.887, "share_of_its_oxygens_on_Si": 0.0, "share_of_its_oxygens_on_Hf": 0.67}}, "Si_O_Si_bridges": 44, "oxygens_on_one_Si": 8, "O_O_bonds": 0}, "structure_from_the_learned_potentials": {"cell_angstrom": [10.5, 10.5, 30.0], "elements": "O O O Si O O Si O O Si Si Si O O Si Si O Si O Si O Si Si Si O O Si O Si O O O Si Si O O Si O O Si O O Si O O O O O O O O O O Si O Si Si O O Si O O O O O O O O Si O O O O O O O Hf Hf Hf Hf Hf Hf O Hf O Hf O O O O Hf O Hf O O O Hf O O Hf O O O O O O Hf Hf O O O O Hf Hf O O O O O O O O O O Hf O O O O O Hf Hf Hf Hf O Hf O Hf O O O O O Hf O La O La La O La O O O O La O Nb O Nb O O O O La O", "tags": "1001000010000011101111011111001000101000010000101111001100011000011101012112222121111112122211222211221111112121212121112122212122112222121212211111111111111111111111", "positions_angstrom": [[1.483, 10.008, 12.858], [1.394, 6.51, 7.607], [8.62, 4.161, 5.35], [0.236, 6.677, 11.282], [8.257, 10.079, 8.889], [5.277, 7.773, 5.822], [3.845, 8.242, 6.39], [9.301, 0.424, 6.788], [5.49, 8.133, 10.4], [4.896, 7.31, 9.1], [1.675, 0.043, 8.975], [8.517, 4.153, 8.478], [9.757, 8.275, 7.521], [2.667, 0.768, 7.938], [8.559, 10.011, 10.472], [7.126, 2.244, 11.099], [5.854, 2.016, 12.068], [6.628, 7.547, 6.675], [3.959, 6.254, 9.973], [2.716, 9.818, 11.788], [4.126, 2.104, 10.182], [8.271, 9.156, 17.028], [4.367, 3.67, 6.392], [6.604, 7.902, 11.589], [10.106, 9.944, 10.972], [9.649, 5.6, 11.832], [8.165, 5.152, 11.356], [0.173, 7.834, 12.441], [2.022, 5.938, 6.225], [6.277, 7.185, 8.242], [7.96, 8.619, 11.021], [3.202, 4.806, 6.258], [3.911, 0.792, 6.928], [8.727, 9.536, 7.439], [6.584, 2.579, 9.617], [3.847, 7.892, 7.993], [10.448, 9.479, 12.518], [3.892, 2.138, 5.97], [4.679, 3.568, 7.982], [0.535, 7.675, 8.328], [0.061, 2.708, 6.519], [7.782, 3.593, 11.744], [7.195, 4.681, 6.02], [7.486, 8.92, 6.608], [1.434, 8.998, 8.572], [0.747, 5.16, 5.508], [6.242, 8.553, 12.977], [3.81, 9.864, 6.147], [0.006, 7.144, 9.773], [7.959, 0.871, 11.162], [8.602, 0.111, 16.417], [3.532, 2.81, 12.8], [7.202, 4.192, 7.558], [10.064, 4.243, 6.169], [6.98, 6.235, 11.694], [3.254, 6.625, 11.427], [5.148, 2.332, 8.91], [7.341, 6.294, 5.959], [0.371, 0.977, 8.774], [4.248, 1.802, 11.793], [2.261, 0.07, 10.447], [2.702, 7.331, 5.635], [9.688, 4.899, 7.621], [8.979, 2.593, 8.594], [5.714, 4.137, 5.542], [3.004, 8.255, 11.569], [1.706, 6.012, 11.462], [8.278, 5.05, 9.759], [9.943, 1.676, 7.643], [3.925, 6.033, 12.742], [5.21, 1.019, 7.924], [9.959, 5.816, 15.81], [9.963, 0.781, 24.65], [7.994, 0.69, 19.858], [7.036, 7.137, 20.307], [1.214, 3.174, 22.634], [2.966, 4.591, 23.116], [1.213, 1.929, 24.222], [8.219, 7.173, 24.225], [3.732, 4.542, 16.933], [6.466, 4.592, 23.115], [8.418, 5.494, 20.102], [9.986, 9.67, 21.029], [4.685, 4.117, 20.016], [9.703, 7.302, 20.035], [8.215, 8.855, 20.374], [6.271, 9.571, 20.939], [8.225, 8.423, 22.643], [10.06, 4.654, 21.027], [1.215, 5.702, 22.835], [9.966, 9.837, 23.128], [1.217, 8.423, 22.642], [1.254, 3.857, 19.987], [6.355, 1.105, 17.524], [9.969, 8.47, 24.605], [2.965, 8.472, 24.598], [8.215, 1.926, 24.22], [2.963, 3.224, 24.59], [2.926, 4.405, 21.051], [6.06, 2.712, 16.423], [9.964, 3.222, 24.596], [4.714, 0.453, 22.831], [1.48, 7.304, 16.38], [4.74, 8.756, 18.74], [6.658, 4.459, 20.959], [1.33, 9.791, 18.937], [1.053, 8.475, 20.477], [10.426, 6.585, 17.765], [4.717, 5.706, 22.827], [4.64, 6.143, 19.817], [6.462, 3.223, 24.586], [2.838, 10.01, 16.839], [2.963, 9.84, 23.124], [4.842, 7.924, 20.597], [2.97, 6.029, 24.644], [5.703, 2.111, 20.181], [8.217, 0.45, 22.836], [0.406, 4.75, 18.445], [7.432, 9.141, 18.473], [3.82, 0.896, 19.019], [2.964, 0.783, 24.646], [5.482, 4.686, 15.649], [1.212, 0.451, 22.837], [4.712, 3.179, 22.632], [6.464, 9.84, 23.124], [0.992, 1.969, 19.433], [6.466, 6.029, 24.643], [1.631, 7.21, 18.97], [8.22, 3.174, 22.634], [8.217, 5.702, 22.832], [7.56, 2.415, 20.771], [5.771, 0.268, 19.159], [4.713, 1.929, 24.216], [4.718, 7.176, 24.222], [9.965, 6.027, 24.648], [9.966, 4.589, 23.12], [6.385, 1.975, 14.664], [1.216, 7.174, 24.226], [5.511, 4.217, 18.114], [6.468, 8.471, 24.596], [3.009, 8.864, 20.931], [4.716, 8.428, 22.64], [6.462, 0.783, 24.644], [2.839, 8.158, 17.621], [3.994, 6.635, 16.973], [5.502, 4.389, 13.468], [0.02, 3.513, 14.334], [2.135, 2.208, 14.838], [7.211, 10.229, 14.341], [8.403, 5.919, 18.166], [1.421, 6.179, 14.446], [2.463, 4.488, 15.339], [1.123, 1.68, 16.82], [3.954, 0.251, 12.265], [9.359, 9.942, 13.545], [9.399, 1.733, 17.958], [3.989, 2.557, 16.303], [9.07, 4.286, 15.158], [3.002, 3.882, 18.677], [2.186, 0.78, 18.19], [8.455, 3.4, 19.398], [9.621, 8.384, 17.373], [7.842, 4.876, 13.976], [8.21, 3.223, 16.459], [6.262, 6.764, 17.645], [7.208, 8.426, 16.026]]}, "structure_after_r2SCAN": {"cell_angstrom": [10.5, 10.5, 30.0], "elements": "O O O Si O O Si O O Si Si Si O O Si Si O Si O Si O Si Si Si O O Si O Si O O O Si Si O O Si O O Si O O Si O O O O O O O O O O Si O Si Si O O Si O O O O O O O O Si O O O O O O O Hf Hf Hf Hf Hf Hf O Hf O Hf O O O O Hf O Hf O O O Hf O O Hf O O O O O O Hf Hf O O O O Hf Hf O O O O O O O O O O Hf O O O O O Hf Hf Hf Hf O Hf O Hf O O O O O Hf O La O La La O La O O O O La O Nb O Nb O O O O La O", "tags": "1001000010000011101111011111001000101000010000101111001100011000011101012112222121111112122211222211221111112121212121112122212122112222121212211111111111111111111111", "positions_angstrom": [[1.503, 10.036, 12.842], [1.394, 6.51, 7.607], [8.62, 4.161, 5.35], [0.256, 6.668, 11.27], [8.257, 10.079, 8.889], [5.277, 7.773, 5.822], [3.845, 8.242, 6.39], [9.301, 0.424, 6.788], [5.5, 8.12, 10.402], [4.896, 7.31, 9.1], [1.675, 0.043, 8.975], [8.517, 4.153, 8.478], [9.757, 8.275, 7.521], [2.667, 0.768, 7.938], [8.549, 9.962, 10.477], [7.137, 2.203, 11.082], [5.837, 2.097, 12.032], [6.628, 7.547, 6.675], [3.964, 6.249, 9.962], [2.738, 9.818, 11.78], [4.109, 2.094, 10.152], [8.504, 8.857, 17.056], [4.367, 3.67, 6.392], [6.629, 7.846, 11.581], [10.103, 9.938, 10.957], [9.689, 5.58, 11.812], [8.195, 5.098, 11.393], [0.211, 7.838, 12.406], [2.022, 5.938, 6.225], [6.277, 7.185, 8.242], [7.985, 8.544, 10.988], [3.202, 4.806, 6.258], [3.911, 0.792, 6.928], [8.727, 9.536, 7.439], [6.588, 2.554, 9.6], [3.847, 7.892, 7.993], [10.473, 9.475, 12.501], [3.892, 2.138, 5.97], [4.679, 3.568, 7.982], [0.535, 7.675, 8.328], [0.061, 2.708, 6.519], [7.889, 3.503, 11.681], [7.195, 4.681, 6.02], [7.486, 8.92, 6.608], [1.434, 8.998, 8.572], [0.747, 5.16, 5.508], [6.277, 8.485, 12.976], [3.81, 9.864, 6.147], [0.011, 7.13, 9.76], [7.889, 0.79, 11.159], [8.842, -0.187, 16.464], [3.514, 2.818, 12.745], [7.202, 4.192, 7.558], [10.064, 4.243, 6.169], [6.977, 6.178, 11.67], [3.268, 6.623, 11.421], [5.148, 2.332, 8.91], [7.341, 6.294, 5.959], [0.371, 0.977, 8.774], [4.252, 1.812, 11.76], [2.273, 0.061, 10.437], [2.702, 7.331, 5.635], [9.688, 4.899, 7.621], [8.979, 2.593, 8.594], [5.714, 4.137, 5.542], [3.022, 8.254, 11.564], [1.729, 6.005, 11.432], [8.284, 5.032, 9.771], [9.943, 1.676, 7.643], [3.929, 6.023, 12.737], [5.21, 1.019, 7.924], [10.035, 5.617, 15.752], [10.163, 0.362, 24.578], [8.198, 0.384, 19.678], [7.212, 6.785, 20.226], [1.414, 2.756, 22.562], [3.167, 4.173, 23.044], [1.414, 1.51, 24.15], [8.42, 6.755, 24.153], [3.876, 4.31, 16.887], [6.666, 4.174, 23.043], [8.597, 5.137, 20.063], [10.191, 9.291, 20.934], [4.871, 3.777, 19.946], [9.894, 6.875, 20.042], [8.418, 8.47, 20.29], [6.492, 9.226, 20.86], [8.425, 8.004, 22.571], [10.252, 4.236, 20.949], [1.416, 5.283, 22.763], [10.167, 9.419, 23.056], [1.418, 8.005, 22.57], [1.445, 3.496, 19.897], [6.428, 0.724, 17.282], [10.17, 8.051, 24.533], [3.165, 8.053, 24.526], [8.415, 1.508, 24.148], [3.164, 2.806, 24.518], [3.116, 4.0, 20.975], [6.194, 2.459, 16.355], [10.164, 2.804, 24.524], [4.915, 0.035, 22.76], [1.595, 7.072, 16.345], [4.893, 8.463, 18.689], [6.837, 4.083, 20.898], [1.71, 9.395, 18.853], [1.263, 8.109, 20.418], [10.577, 6.244, 17.745], [4.917, 5.287, 22.755], [4.83, 5.802, 19.777], [6.663, 2.804, 24.514], [3.046, 9.711, 16.704], [3.164, 9.421, 23.052], [5.046, 7.596, 20.529], [3.17, 5.61, 24.572], [5.915, 1.757, 20.059], [8.418, 0.031, 22.764], [0.55, 4.374, 18.336], [7.53, 8.814, 18.418], [4.047, 0.656, 18.833], [3.165, 0.365, 24.574], [5.66, 4.503, 15.625], [1.413, 0.033, 22.765], [4.913, 2.761, 22.56], [6.665, 9.422, 23.052], [1.175, 1.617, 19.306], [6.667, 5.611, 24.571], [1.792, 6.833, 18.928], [8.421, 2.756, 22.562], [8.418, 5.284, 22.76], [7.756, 2.046, 20.676], [5.992, -0.063, 19.012], [4.914, 1.511, 24.144], [4.918, 6.757, 24.15], [10.166, 5.609, 24.576], [10.167, 4.17, 23.048], [6.533, 1.803, 14.57], [1.417, 6.756, 24.154], [5.66, 3.878, 18.033], [6.668, 8.053, 24.524], [3.206, 8.514, 20.901], [4.916, 8.009, 22.568], [6.663, 0.364, 24.572], [2.963, 7.9, 17.593], [4.132, 6.364, 16.975], [5.549, 4.36, 13.465], [0.123, 3.382, 14.228], [2.221, 2.073, 14.731], [7.283, 10.044, 14.476], [8.563, 5.603, 18.126], [1.537, 6.016, 14.394], [2.626, 4.349, 15.276], [1.313, 1.369, 16.692], [3.978, 0.258, 12.238], [9.388, 9.924, 13.53], [9.64, 1.578, 17.826], [4.129, 2.353, 16.146], [9.143, 4.136, 15.014], [3.161, 3.584, 18.595], [2.418, 0.46, 18.052], [8.602, 3.086, 19.31], [9.825, 8.126, 17.587], [7.95, 4.808, 13.804], [8.343, 3.034, 16.315], [6.435, 6.49, 17.591], [7.524, 8.09, 16.0]]}, "run_times": ["melt and quench of 2 cells with the learned potential PET-MAD, 64 runs (166 atoms): 2,450 to 6,468 s each on 4 vCPUs (AMD EPYC, Intel Xeon).", "r²SCAN relaxation, 128 runs (166 atoms): 124 to 1,191 s each on 16 vCPUs (AMD EPYC, Intel Xeon).", "HSE06 single point, 4 runs (166 atoms): 526 to 824 s each on 16 vCPUs (AMD EPYC, Intel Xeon)."]}